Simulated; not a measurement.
{"formula": "Rb2SiO3", "space_group": "P2_1/c", "property": "band gap", "method": {"name": "HSE06, without phonons or spin–orbit coupling, but for the values that name the coupling", "program": "dft", "known_error": "In our tests on crystals other than halides to which it gave 4 to 6 eV, HSE06 missed 14 measured band gaps by 0.4 eV on average, nearly always too narrow, and 28 edges of absorption by as much, either way."}, "notes": ["Coordinates of k are in the reciprocal axes of the conventional cell."], "values": {"band_gap_eV": 5.18, "gap_type": "direct", "valence_top_at": "Γ", "conduction_bottom_at": "Γ", "least_direct_gap_eV": 5.18, "band_gap_with_spin_orbit_eV": 5.18}, "structure": {"cell": {"a": 6.528, "b": 13.294, "c": 16.369, "beta": 107.73}, "sites": [["Rb", "4e", 0.006, 0.1105, 0.4167], ["Rb", "4e", 0.1091, 0.1205, 0.8629], ["Rb", "4e", 0.1273, 0.6937, 0.3038], ["Rb", "4e", 0.2787, 0.5858, 0.5302], ["Rb", "4e", 0.3457, 0.5106, 0.7801], ["Rb", "4e", 0.4385, 0.6528, 0.9937], ["Si", "4e", 0.1681, 0.1271, 0.6356], ["Si", "4e", 0.2715, 0.1522, 0.1045], ["Si", "4e", 0.4563, 0.2447, 0.2834], ["O", "4e", 0.0598, 0.5938, 0.8552], ["O", "4e", 0.1061, 0.0652, 0.1113], ["O", "4e", 0.1341, 0.2391, 0.5853], ["O", "4e", 0.2785, 0.0511, 0.5855], ["O", "4e", 0.2981, 0.7305, 0.6643], ["O", "4e", 0.3086, 0.1969, 0.336], ["O", "4e", 0.3355, 0.1505, 0.7342], ["O", "4e", 0.3982, 0.1344, 0.036], ["O", "4e", 0.4534, 0.1695, 0.2009]], "relaxed_in": "r²SCAN", "starting_structure": "a measured one from the Crystallography Open Database"}, "ground_state": {"method": "r²SCAN", "program": "dft", "energy_above_hull_meV_per_atom": 0, "band_gap_eV": 4.2, "magnetic_order": "none"}, "notes_on_the_results": {"notes": ["The valence bands are as high at the zone-boundary point k = (0, 0.5, 0), to within 0.01 eV.", "Spin–orbit coupling doesn't change the gap in r²SCAN on this structure, and so is taken not to change HSE06's."]}, "run_times": {"this_property": ["HSE06 single point with band energies (72 atoms, 4 k-points, bands at 6 k-points): 66 s on 32 vCPUs (Intel Xeon).", "r²SCAN+SOC single point with band energies (72 atoms, 8 k-points, with a search for the band edges over many further k-points): 1.8 min on 16 vCPUs (Intel Xeon).", "Together these used 65 vCPU-minutes.", "Of these, the runs added for a study of the band edges with spin–orbit coupling (methods run: r²SCAN+SOC) used 29 vCPU-minutes.", "A calculation may also rest on runs that weren't added for it."]}}